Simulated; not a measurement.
{"formula": "Ti3V3Pt2", "space_group": "R32", "property": "relaxed structure and formation energy", "method": {"name": "r²SCAN", "program": "dft", "known_error": "On magnetic metals in our tests, it missed measured formation enthalpies by 0.08 eV per atom and volumes by 2% on average. Its competing phases and elements may have used any of our builds. Put on one zero, their energies agreed within 0.13 meV per atom in nine of ten, but about one magnetic run in fifty ended in another state."}, "notes": ["A learned potential took the relaxation's first steps, and DFT finished it. No distortion of lower symmetry was looked for, except any that an order of spins or orbitals brings, so the crystal may be unstable against one.", "The values with spin–orbit coupling rest on a further run, with no atom moved and the spins started along c. All the others leave it out.", "The hull is built from a list of measured and predicted phases of these elements, in the same method. Most of those were relaxed by a learned potential and then loosely by DFT, which in a few left the potential's cell as it was.", "In our tests the cohesive energies of 22 transition metals missed by 0.4 eV per atom on average, and a compound carries its elements' errors in proportion.", "The states at the Fermi level are averaged over about 0.1 eV.", "The formation energy is relative to ω-Ti (lower in r²SCAN than its usual form), bcc V and fcc Pt.", "Our list of phases has no other structure of this formula, so none was compared."], "caution": "Some of these results are doubtful; see the notes after them.", "structure": {"cell": {"a": 6.936, "c": 8.501}, "sites": [["Ti", "9d", 0.2516, 0, 0], ["V", "9e", 0.752, 0, 0.5], ["Pt", "6c", 0, 0, 0.25]], "relaxed_in": "r²SCAN", "before_relaxation": {"source": "a calculated one from the Open Quantum Materials Database", "space_group": "R32", "cell": {"a": 6.928, "c": 8.487}, "sites": [["Ti", "9d", 0.2506, 0, 0], ["V", "9e", 0.7505, 0, 0.5], ["Pt", "6c", 0, 0, 0.2512]]}}, "values": {"formation_energy_eV_per_atom": -0.61, "energy_above_hull_meV_per_atom": 0, "cohesive_energy_eV_per_atom": 5.54, "band_gap_eV": 0.0, "states_at_fermi_level_per_eV_per_atom": 0.68, "unenhanced_sommerfeld_coefficient_mJ_per_K2_per_mol_of_atoms": 1.6, "density_g_per_cm3": 9.66, "volume_Å3_per_atom": 14.76, "magnetic_order": "antiferromagnetic", "kind_of_order_is_decided_in_this_method": true, "net_moment_μB_per_formula_unit": 0.0, "formation_energy_with_spin_orbit_eV_per_atom": -0.619, "band_gap_with_spin_orbit_eV": 0.0, "states_at_fermi_level_with_spin_orbit_per_eV_per_atom": 0.69, "dimensions_of_bonding": 3, "is_polar": false, "nearest_neighbours_Å": {"Ti–V": 2.45, "V–Pt": 2.73}, "neighbours": {"Ti": "6 V (2 at 2.45, 2 at 2.99 and 2 at 3.02 Å), 4 Pt (2 at 2.73 and 2 at 2.75 Å) and 4 Ti (2 at 3.00 and 2 at 3.02 Å)", "V": "6 Ti (2 at 2.45, 2 at 2.99 and 2 at 3.02 Å), 4 Pt (2 at 2.73 and 2 at 2.75 Å) and 4 V (2 at 2.98 and 2 at 3.01 Å)", "Pt": "6 V (3 at 2.73 and 3 at 2.75 Å) and 6 Ti (3 at 2.73 and 3 at 2.75 Å) [icosahedron]"}, "lowest_mixture_of_other_formulas": [{"formula": "Ti2VPt", "space_group": "Ama2", "share_of_atoms": 0.571, "formation_energy_eV_per_atom": -0.639, "structure_is_from": "OQMD"}, {"formula": "V13Pt3", "space_group": "Fm-3", "share_of_atoms": 0.286, "formation_energy_eV_per_atom": -0.419, "structure_is_from": "our own calculations"}, {"formula": "Ti5Pt3", "space_group": "P-4m2", "share_of_atoms": 0.143, "formation_energy_eV_per_atom": -0.866, "structure_is_by_analogy": true}], "energy_above_that_mixture_meV_per_atom": -1}, "notes_on_the_results": {"notes": ["The relaxed crystal is itself among the listed phases, one from OQMD.", "Only some starts reach its moments, and DFT often gives such a metal moments that the real one lacks, so this one's may not be real.", "In its magnetic order, a distortion strains the crystal by up to 0.4%, which is averaged out in the structure that is given."]}, "run_times": {"relaxation_and_ground_state": ["The learned potential PET-OMat, first guess at the structure, which DFT may not use (8 atoms): 9 s on 4 vCPUs (AMD EPYC).", "r²SCAN single point, 9 runs (8 atoms): from 13 s to 30 s (both of those: 108 k-points, spin-polarised) on 4 vCPUs (AMD EPYC), summing to 3.0 min.", "r²SCAN single point, 6 runs (spin-polarised): from 18 s (8 atoms, 500 k-points, light settings) to 52 s (16 atoms, 216 k-points, light settings) on 16 vCPUs (AMD EPYC), summing to 3.8 min.", "r²SCAN relaxation, 4 runs: from 13 s (8 atoms, 500 k-points, 6 steps) to 46 s (16 atoms, 160 k-points, spin-polarised, 5 steps) on 16 vCPUs (AMD EPYC), summing to 2.2 min.", "r²SCAN single point with band energies (16 atoms, 432 k-points, bands at 272 k-points, spin-polarised): 1.9 min on 16 vCPUs (AMD EPYC).", "r²SCAN single point with density of states (16 atoms, 90 k-points, 720-point k-mesh for the density of states, spin-polarised): 43 s on 16 vCPUs (AMD EPYC).", "r²SCAN+SOC single point with density of states (16 atoms, 90 k-points, 720-point k-mesh for the density of states): 2.6 min on 16 vCPUs (AMD EPYC).", "Together these used 3.2 vCPU-hours."]}}